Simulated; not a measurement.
{"material": "amorphous Be₀.₆Ti₀.₄O₁.₄ on GaN", "family": "amorphous insulators on GaN and silicon carbide", "design": {"channel": "GaN", "host": "Be", "guest": "Ti", "share": 0.4, "nitrogen": 0}, "what": "one cell of amorphous Be₀.₆Ti₀.₄O₁.₄", "formula": "Be30Ti20O70", "method": "Quenched from the melt with the learned potential PET-MAD, which also gave the vibrations, and relaxed with its cell in r²SCAN (our DFT code). The gap with vibrations is from one snapshot, so its difference from the gap at rest is noisy. A gap is at Γ. It passes over one filled level for every 20 anions, and up to as many empty ones that are spread over fewer than ten atoms. The optical permittivity is from r²SCAN in VASP.", "check_against_measurements": {"summary": "Barriers for holes were compared with 18 photoemission values from three groups, mostly of simple oxides on GaN. A change of insulator within one group's values was 0.63 eV off, against 1.03 eV for predicting no change, but among the metal oxides alone it was hardly better than predicting no change. Barriers for electrons failed the same check (1.6 eV off, no better than no change), and oxynitrides, the interface's own dipole and the other properties are unchecked.", "properties": {"barrier for holes": {"bar": "missed, with an error in a change of 0.63 eV, where 0.5 was allowed and predicting no change gives 1.03", "least_change_taken_as_resolved": "0.65 eV"}}, "failed": {"barrier for electrons": "an error in a change of 1.63 eV, against a bar of 0.50 and 1.60 for predicting no change"}}, "known_limit": "Against 12 measured cases on GaN and SiC, ten of this method's conduction edges were within about 0.8 eV, as often high as low. MgO's was about 3 eV too low, and that of an oxide of Al and Ti 1.5 eV too high. So a change in the barrier for electrons between insulators was no better than predicting none.", "caveats": ["By our own rule, a cell is partly crystallised if its cations' strongest Bragg peak is over half a perfect crystal's. Glassy ones have 0.15 to 0.4 of it, and some lie between.", "The hybrid's gaps of these glasses can miss those of real films by about 2 eV either way. Silica's is 9.9 eV against a measured 8.9 (Afanas'ev and Stesmans, 2000), and MgO's barriers on GaN are 2.3 eV for holes and 0.1 for electrons, against a measured 1.2 and 2.8 (Supardan and colleagues, 2019)."], "quench_ps": 15.6, "partly_crystallised": false, "density_g_cm3": 2.97, "optical_permittivity_zz": 3.937, "gap_ev": {"r2scan": 3.431, "hse06": 4.614, "dielectric_dependent_pbe0": 5.427, "dielectric_dependent_pbe0_with_vibrations": 5.263}, "cations": {"Be": {"anions_around": 3.7, "median_bond_angstrom": 1.62}, "Ti": {"anions_around": 5.3, "median_bond_angstrom": 1.904}}, "largest_force_left_ev_angstrom": 0.047, "structure_from_learned_potential": {"lattice_angstrom": [[10.999, 0.0, 0.0], [0.0, 10.999, 0.0], [0.0, 0.0, 10.999]], "sites_fractional": [["O", 0.7953, 0.7176, 0.5952], ["Be", 0.0552, 0.5963, 0.1952], ["O", 0.6359, 0.8445, 0.8846], ["O", 0.0902, 0.359, 0.0477], ["Be", 0.122, 0.0317, 0.3889], ["O", 0.9571, 0.4393, 0.4496], ["Be", 0.4463, 0.1116, 0.9196], ["Ti", 0.1267, 0.7603, 0.4919], ["O", 0.7266, 0.1312, 0.4655], ["Be", 0.9337, 0.7028, 0.295], ["O", 0.4791, 0.4906, 0.1501], ["O", 0.3148, 0.4778, 0.6171], ["O", 0.2483, 0.1101, 0.4271], ["Ti", 0.6882, 0.7751, 0.2118], ["O", 0.2985, 0.8672, 0.1876], ["O", 0.1229, 0.2898, 0.559], ["O", 0.9742, 0.9258, 0.0606], ["O", 0.1611, 0.3707, 0.7801], ["Be", 0.3805, 0.0285, 0.4482], ["Be", 0.8409, 0.219, 0.1822], ["O", 0.1739, 0.0184, 0.0333], ["O", 0.7882, 0.3484, 0.1204], ["O", 0.4718, 0.1246, 0.3753], ["O", 0.7588, 0.5942, 0.8562], ["O", 0.8749, 0.2838, 0.3154], ["Be", 0.8399, 0.3539, 0.733], ["Ti", 0.7684, 0.7609, 0.8982], ["Ti", 0.3264, 0.5552, 0.1303], ["Be", 0.2464, 0.9995, 0.1593], ["Be", 0.2653, 0.3636, 0.6821], ["O", 0.2008, 0.7526, 0.3474], ["Be", 0.1488, 0.8307, 0.2342], ["O", 0.13, 0.829, 0.8834], ["Be", 0.6258, 0.1397, 0.0637], ["Ti", 0.8215, 0.4439, 0.3075], ["O", 0.0417, 0.6888, 0.6362], ["O", 0.6435, 0.4152, 0.9611], ["Be", 0.0874, 0.9195, 0.9812], ["O", 0.2785, 0.5051, 0.9728], ["Ti", 0.0228, 0.2785, 0.418], ["O", 0.0078, 0.5769, 0.8967], ["O", 0.7087, 0.131, 0.1895], ["O", 0.3423, 0.3277, 0.4394], ["Ti", 0.058, 0.713, 0.8038], ["O", 0.353, 0.7043, 0.0325], ["Ti", 0.0676, 0.216, 0.7239], ["O", 0.9851, 0.6876, 0.4269], ["Be", 0.2018, 0.127, 0.9518], ["O", 0.4921, 0.1417, 0.7877], ["Be", 0.0254, 0.0348, 0.1365], ["Be", 0.7762, 0.3352, 0.9736], ["O", 0.7275, 0.0717, 0.7096], ["O", 0.6071, 0.5586, 0.6544], ["O", 0.9047, 0.2362, 0.6696], ["O", 0.0937, 0.0688, 0.6808], ["Be", 0.3327, 0.7975, 0.3169], ["Be", 0.5452, 0.8457, 0.4173], ["O", 0.2799, 0.7231, 0.5758], ["O", 0.1336, 0.2866, 0.298], ["O", 0.3978, 0.799, 0.7756], ["O", 0.4018, 0.881, 0.4156], ["O", 0.6799, 0.6146, 0.1935], ["Be", 0.035, 0.0042, 0.5687], ["Ti", 0.3588, 0.6671, 0.8716], ["O", 0.9599, 0.1627, 0.1176], ["O", 0.4835, 0.5654, 0.8526], ["O", 0.6862, 0.3373, 0.7377], ["Ti", 0.1335, 0.4552, 0.917], ["Ti", 0.8295, 0.0978, 0.5841], ["O", 0.8994, 0.7996, 0.7948], ["Be", 0.3878, 0.4459, 0.4997], ["Be", 0.9193, 0.8178, 0.13], ["Be", 0.2686, 0.6024, 0.6505], ["O", 0.9018, 0.9456, 0.5948], ["O", 0.7634, 0.5483, 0.447], ["O", 0.0428, 0.7377, 0.1841], ["O", 0.9254, 0.5562, 0.2372], ["Ti", 0.628, 0.4974, 0.8112], ["O", 0.7159, 0.195, 0.9522], ["O", 0.8445, 0.8091, 0.2634], ["Be", 0.0209, 0.2359, 0.0155], ["Ti", 0.6519, 0.6553, 0.5369], ["O", 0.3289, 0.1131, 0.1828], ["Be", 0.4, 0.1294, 0.6807], ["Ti", 0.6315, 0.0903, 0.3342], ["O", 0.6305, 0.9296, 0.3361], ["O", 0.8765, 0.373, 0.8778], ["O", 0.0801, 0.1803, 0.8954], ["Ti", 0.4044, 0.8431, 0.6148], ["O", 0.3951, 0.0115, 0.6011], ["O", 0.8888, 0.4881, 0.6885], ["O", 0.4857, 0.5309, 0.4466], ["O", 0.1135, 0.9824, 0.2517], ["O", 0.3308, 0.1795, 0.9563], ["O", 0.5215, 0.246, 0.103], ["O", 0.314, 0.2327, 0.6562], ["O", 0.1189, 0.9215, 0.4916], ["Be", 0.255, 0.2332, 0.5246], ["Be", 0.166, 0.3715, 0.1787], ["Be", 0.4119, 0.7881, 0.1349], ["Ti", 0.611, 0.381, 0.1245], ["O", 0.5582, 0.8053, 0.5674], ["O", 0.4008, 0.676, 0.2483], ["O", 0.5502, 0.8305, 0.1136], ["O", 0.8006, 0.7687, 0.0552], ["O", 0.1739, 0.5224, 0.1975], ["O", 0.2184, 0.6217, 0.7829], ["O", 0.3075, 0.3355, 0.1668], ["Be", 0.8694, 0.8223, 0.6554], ["Be", 0.8862, 0.5126, 0.838], ["O", 0.5407, 0.0416, 0.9964], ["O", 0.6443, 0.412, 0.2926], ["Be", 0.3699, 0.2235, 0.0886], ["Ti", 0.6534, 0.1836, 0.8006], ["Be", 0.5729, 0.9067, 0.9952], ["Ti", 0.319, 0.2238, 0.3071], ["Ti", 0.5424, 0.5688, 0.2989], ["Ti", 0.9082, 0.5729, 0.5424], ["O", 0.9987, 0.1102, 0.4572], ["O", 0.6021, 0.7193, 0.368]]}, "structure_after_r2scan": {"lattice_angstrom": [[10.91, 0.068, -0.094], [0.068, 10.724, 0.202], [-0.094, 0.202, 11.224]], "sites_fractional": [["O", 0.7921, 0.7067, 0.5945], ["Be", 0.0527, 0.6014, 0.1878], ["O", 0.6304, 0.8365, 0.895], ["O", 0.103, 0.3565, 0.0304], ["Be", 0.1208, 0.0354, 0.3827], ["O", 0.9436, 0.433, 0.4513], ["Be", 0.4384, 0.1133, 0.922], ["Ti", 0.1268, 0.7578, 0.4918], ["O", 0.7251, 0.1366, 0.4726], ["Be", 0.9395, 0.7028, 0.2987], ["O", 0.4961, 0.5033, 0.1412], ["O", 0.3289, 0.4791, 0.6219], ["O", 0.2496, 0.1153, 0.4234], ["Ti", 0.6906, 0.7795, 0.2279], ["O", 0.2986, 0.8697, 0.1902], ["O", 0.1191, 0.2919, 0.5491], ["O", 0.9663, 0.9339, 0.0565], ["O", 0.1698, 0.3712, 0.7726], ["Be", 0.3823, 0.0336, 0.4438], ["Be", 0.8435, 0.2259, 0.1747], ["O", 0.1668, 0.0262, 0.0368], ["O", 0.7833, 0.3537, 0.1114], ["O", 0.4724, 0.1329, 0.3703], ["O", 0.7637, 0.5849, 0.8628], ["O", 0.8755, 0.2881, 0.3042], ["Be", 0.843, 0.3397, 0.7404], ["Ti", 0.7692, 0.7558, 0.9079], ["Ti", 0.3312, 0.5517, 0.1265], ["Be", 0.2409, 0.0059, 0.1624], ["Be", 0.2764, 0.3633, 0.6839], ["O", 0.1997, 0.7509, 0.3499], ["Be", 0.1476, 0.835, 0.2372], ["O", 0.1291, 0.8266, 0.8976], ["Be", 0.6229, 0.1322, 0.0676], ["Ti", 0.8172, 0.4525, 0.3117], ["O", 0.0264, 0.7167, 0.6411], ["O", 0.6311, 0.4005, 0.9557], ["Be", 0.0827, 0.9239, 0.9844], ["O", 0.2963, 0.5084, 0.9668], ["Ti", 0.0221, 0.2798, 0.407], ["O", 0.0121, 0.5713, 0.8931], ["O", 0.7099, 0.1322, 0.1925], ["O", 0.3389, 0.3385, 0.4369], ["Ti", 0.0556, 0.7194, 0.8087], ["O", 0.3566, 0.7119, 0.0334], ["Ti", 0.0763, 0.211, 0.7125], ["O", 0.985, 0.6791, 0.4321], ["Be", 0.1941, 0.1383, 0.9536], ["O", 0.4844, 0.1383, 0.7913], ["Be", 0.0241, 0.0469, 0.1233], ["Be", 0.7685, 0.3245, 0.9728], ["O", 0.7211, 0.0565, 0.7188], ["O", 0.6054, 0.5406, 0.6572], ["O", 0.906, 0.225, 0.6734], ["O", 0.1012, 0.0607, 0.6707], ["Be", 0.3317, 0.7966, 0.3186], ["Be", 0.5431, 0.8466, 0.4191], ["O", 0.2784, 0.7213, 0.5772], ["O", 0.1354, 0.2942, 0.288], ["O", 0.3883, 0.812, 0.7715], ["O", 0.4001, 0.8835, 0.4133], ["O", 0.6986, 0.6068, 0.2233], ["Be", 0.0343, 0.0045, 0.5592], ["Ti", 0.3574, 0.6773, 0.8755], ["O", 0.9556, 0.1766, 0.1002], ["O", 0.4912, 0.5872, 0.8513], ["O", 0.6927, 0.3237, 0.747], ["Ti", 0.1512, 0.4576, 0.906], ["Ti", 0.8209, 0.0907, 0.5975], ["O", 0.8948, 0.7971, 0.7996], ["Be", 0.3937, 0.4491, 0.503], ["Be", 0.9177, 0.8236, 0.1305], ["Be", 0.2753, 0.6016, 0.6576], ["O", 0.9034, 0.9413, 0.5936], ["O", 0.7557, 0.5404, 0.4528], ["O", 0.042, 0.7453, 0.1864], ["O", 0.9301, 0.5591, 0.2422], ["Ti", 0.6271, 0.4964, 0.8173], ["O", 0.7153, 0.1811, 0.9591], ["O", 0.8477, 0.8161, 0.2662], ["Be", 0.9984, 0.2553, 0.9843], ["Ti", 0.6417, 0.6421, 0.5387], ["O", 0.3191, 0.1237, 0.1851], ["Be", 0.4016, 0.1264, 0.6786], ["Ti", 0.6357, 0.0994, 0.3377], ["O", 0.6332, 0.9337, 0.3435], ["O", 0.8842, 0.3542, 0.8894], ["O", 0.0752, 0.1807, 0.8811], ["Ti", 0.4022, 0.8451, 0.6126], ["O", 0.4039, 0.0168, 0.5922], ["O", 0.8935, 0.4778, 0.696], ["O", 0.497, 0.5306, 0.4518], ["O", 0.1113, 0.9877, 0.2491], ["O", 0.326, 0.1884, 0.9589], ["O", 0.5176, 0.239, 0.1045], ["O", 0.3119, 0.2305, 0.6501], ["O", 0.121, 0.9218, 0.4853], ["Be", 0.2528, 0.2392, 0.5194], ["Be", 0.1651, 0.3746, 0.1651], ["Be", 0.4106, 0.7877, 0.1406], ["Ti", 0.6107, 0.3731, 0.1264], ["O", 0.5542, 0.7976, 0.567], ["O", 0.3981, 0.6687, 0.2504], ["O", 0.5536, 0.826, 0.124], ["O", 0.8023, 0.7612, 0.0626], ["O", 0.17, 0.5274, 0.1762], ["O", 0.2174, 0.6232, 0.7817], ["O", 0.3151, 0.3524, 0.1637], ["Be", 0.8891, 0.8024, 0.6513], ["Be", 0.8919, 0.5016, 0.8424], ["O", 0.5343, 0.0368, 0.9989], ["O", 0.6391, 0.3972, 0.2934], ["Be", 0.3677, 0.2281, 0.0894], ["Ti", 0.6504, 0.1702, 0.8103], ["Be", 0.5714, 0.8993, 0.0022], ["Ti", 0.3193, 0.2334, 0.3068], ["Ti", 0.5474, 0.5627, 0.2992], ["Ti", 0.9005, 0.5678, 0.5479], ["O", 0.0026, 0.1108, 0.4471], ["O", 0.5982, 0.7202, 0.3684]]}, "run_times": ["r²SCAN and HSE06 on the channel's crystal in our DFT code (4 atoms): 11 s on 16 vCPUs (Intel Xeon).", "melt, quench and vibrations of the glass with PET-MAD, 6 runs (120 atoms): 2,439 to 3,404 s each on 4 vCPUs (AMD EPYC).", "r²SCAN relaxation of the glass in our DFT code, 6 runs (120 atoms): 126 to 853 s each on 16 vCPUs (AMD EPYC, Intel Xeon).", "levels of the glass in our DFT code, once with HSE06 and twice with dielectric-dependent PBE0, 6 runs (120 atoms): 189 to 798 s each on 16 vCPUs (AMD EPYC, Intel Xeon).", "melt and quench of the insulator on the channel with PET-MAD, 10 runs (309 atoms): 869 to 2,439 s each on 16 vCPUs (AMD EPYC, Intel Xeon).", "r²SCAN relaxation of the stack in our DFT code, 10 runs (399 atoms): 353 to 809 s each on 16 vCPUs (AMD EPYC, Intel Xeon)."]}